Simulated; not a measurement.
{"formula": "LaSc3", "space_group": "P-6m2", "property": "orbital make-up of the electronic states", "method": {"name": "r²SCAN, with Löwdin's projections of the states", "program": "our DFT code", "known_error": "In our tests on 61 crystals, our DFT code and VASP agreed within 0.05 eV on a centre and 1 point on a share nine times in ten, but another choice of orbitals often changes a share by 10 to 60% of itself, and typically moves a centre by 0.1 eV, or by 0.3 for an early metal's d and 0.7 for a metal's p."}, "notes": ["Our DFT code projects the states on free atoms' orbitals, made orthogonal by Löwdin's method, and our own script averages over energy, so counts and shares are approximate.", "A shell's centre is the mean energy of the middle 80% of its filled states, over all its element's atoms, and its marks are the means around their 10% and 90% points. Its count includes its share of the bonds, so a formally empty shell has one too.", "Energies are from the Fermi level, and states are counted down to −12 eV, or −17 for La 5d and Sc 3d. A shell may have gaps between its marks, so its centre is a mean and needn't be a level. Weight in a distant band can pull a mark far out, and the centre too.", "Densities of states are of both spins, and are converged to about 5%, except beside narrow peaks and in dips. Those at the Fermi level are averaged over about 0.1 eV, so beside a steep edge they take in its tail.", "The rest of the states lies in shells that aren't named, such as most elements' outer s, or in no orbital, as between the atoms. Most metals' empty p shells aren't projected on, so their neighbours' counts and shares take in part of that weight.", "The d shells of La and Sc are wide enough to take in part of the neighbours' states, so their weight in the filled states and at the Fermi level can be too high.", "The f shell of La is empty in the free atom, so its count is mixed in from other states, and its weight in the filled states and at the Fermi level depends much on the projection.", "The remaining notes are on the crystal's structure and ground state.", "r²SCAN can give a metal moments that are too large, or that the real one lacks, and can choose the wrong order."], "values": {"filled_shells": {"La 5d": {"electrons_per_atom": 2.7, "centre_eV": -1.12, "lower_mark_eV": -2.2, "upper_mark_eV": -0.2}, "La 4f": {"electrons_per_atom": 0.1, "centre_eV": -0.62, "lower_mark_eV": -1.5, "upper_mark_eV": -0.1}, "Sc 3d": {"electrons_per_atom": 1.8, "centre_eV": -0.82, "lower_mark_eV": -1.9, "upper_mark_eV": -0.2}}, "states_at_the_fermi_level_per_eV_per_atom": 1.07, "mean_states_per_eV_per_atom_in_ranges_from_the_fermi_level": {"−1.5 to 0 eV": 1.29, "−0.3 to 0 eV": 1.16, "0 to 0.3 eV": 1.24, "0 to 1.5 eV": 1.67}, "shares_at_the_fermi_level_percent": {"Sc 3d": 57, "La 5d": 28, "La 4f": 3, "the rest": 11}, "states_at_the_fermi_level_per_eV_per_atom_of_its_element": {"La 5d": 1.2, "La 4f": 0.15, "Sc 3d": 0.81}}, "structure": {"cell": {"a": 3.412, "c": 11.015}, "sites": [["La", "1a", 0, 0, 0], ["Sc", "1b", 0, 0, 0.5], ["Sc", "2h", "1/3", "2/3", 0.2694]], "relaxed_in": "r²SCAN", "starting_structure": "a calculated one from the Alexandria database"}, "ground_state": {"method": "r²SCAN", "program": "our DFT code", "energy_above_hull_meV_per_atom": 87, "magnetic_order": "antiferromagnetic"}, "notes_on_the_results": {"notes": ["Within 1.5 eV of the Fermi level the density of states, per eV and atom and averaged over about 0.1 eV, is highest (2.36) at +1.25 eV. Within 1.5 eV of the Fermi level it is lowest (0.85) at −1.05 eV."]}, "run_times": {"this_property": ["Our DFT code, r²SCAN single point with density of states (8 atoms, 432 k-points, 1,452-point k-mesh for the density of states, spin-polarised): 35 s on 16 vCPUs (AMD EPYC)."]}}